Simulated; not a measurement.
{"property": "adsorption energy", "adsorbate": "H2O2", "adsorbate_name": "hydrogen peroxide", "adsorbate_formula": "H2O2", "surface": "bare C54-TiSi₂(001)", "series": ["Adsorption of oxidants on bare C54-TiSi₂(001), changing the oxidant", "Adsorption of H2O2 on bare silicides and aluminides, changing the compound"], "definition": "The energy of the slab with one adsorbate, less those of the relaxed clean slab and the free adsorbate, so that a negative one means binding. It has no zero-point, thermal or spin–orbit term.", "method": "Plane-wave PAW DFT, with a dipole correction and Gaussian smearing of 0.2 eV, extrapolated to none. r²SCAN+rVV10 relaxed the slabs at a cutoff of 570 eV with a shifted 2×2 mesh, and their energies are single points with a Γ-centred 3×3 mesh. rev-vdW-DF2, vdW-DF2, optB88-vdW and RPBE each relaxed the lowest structure and its references again, with no search of its own (so a looser form may be lower in it) and with the slab scaled to its own lattice, at 510 eV (570 for vdW-DF2 and optB88-vdW). The free adsorbate is in a box, at Γ with 0.01 eV of smearing. The DFT code's cutoffs are the middle of a smooth edge, and its single points have its search for lower electronic states. The slab's runs have no spin.", "slab": "The slab was cut from the bulk crystal, with 4 atomic layers. The lowest 2 are held at the bulk's places. Its cell has 32 Ti and 64 Si, and one adsorbate on one side, which is 0.64 per nm².", "search": "The learned potential PET-MAD with D3 and another learned potential proposed poses from 208 starts and 48 further moves. DFT took a few steps in 13 trials, and went on to relax 6. The search was for the whole molecule, and didn't look for its reactions, whose products may lie much lower. Starts were put in contact, so a barrier may lie between the gas and a structure here.", "known_errors": "This sort of face wasn't checked against measurements. On others r²SCAN+rVV10 mostly bound small adsorbates too strongly, with mean errors of 23% for atoms, radicals and CO on bare metals, 31% for other molecules there and 41% on bare conducting compounds. Against the RPA on its own structures, on Cu, Ru, Mo and TiN, r²SCAN+rVV10 bound molecules more strongly by 0.42 eV on average (44%, in 38 cases), and atoms and radicals by 0.45 eV (12%, in 17). rev-vdW-DF2 did so by 21% and 13%. In 70 random cases, two searches that were at least as thorough as this one differed by over 0.05 eV in five (by up to 1.2 eV, or about 50%), and in a sixth only one of them found a minimum with the molecule whole. So a lower structure is missed in a few per cent or more. In 25 cases, 1.3 to 2 times the area moved the energy by 0.02 eV on average (1%), and 0.19 at most. On ten metallic faces two more held layers moved CO's and O's energies by 0.06 eV on average (2%), and by 0.13 at most.", "notes": ["This four-layer slab takes a slight (2×1) distortion, which is calculated and not a measured one.", "The energies here count from a higher, metastable form."], "adsorption_energy_eV": {"r²SCAN+rVV10": -1.18, "rev-vdW-DF2": null, "vdW-DF2": null, "optB88-vdW": null, "RPBE": null}, "why_null": {"rev-vdW-DF2": "It didn't keep this form in that functional. It is split into OH (bonded to the surface's Si and Ti) and OH (bonded to the surface's Ti). Within the adsorbate 1 O–O bond opened.", "vdW-DF2": "The slab doesn't keep its form in that functional, where atoms of the clean one moved by up to 1.1 Å.", "optB88-vdW": "It didn't keep this form in that functional. It is split into OH (bonded to the surface's Ti) and OH (bonded to the surface's Si and Ti). Within the adsorbate 1 O–O bond opened. Within the slab 1 Si–Si bond opened.", "RPBE": "It didn't keep this form in that functional. It is split into O (bonded to the surface's Ti) and H2O (bonded to the surface's Ti). Within the adsorbate 1 O–O and 1 O–H bonds opened and 1 O–H bond formed. Within the slab 1 Si–Si bond opened."}, "lower_product_from_another_start": {"about": "So in r²SCAN+rVV10 the whole adsorbate is at best metastable. The barrier to this wasn't calculated and may be high, and other products may lie lower.", "binding": "It is split into OH (bonded to the surface's Ti) and OH (bonded to the surface's Si and Ti). Within the adsorbate 1 O–O bond opened. Within the slab 2 Si–Si and 2 Si–Ti bonds opened and 1 Si–Ti and 2 Si–Si bonds formed.", "energy_from_the_same_zero_eV": {"r²SCAN+rVV10": -6.66, "rev-vdW-DF2": -6.27, "vdW-DF2": null, "optB88-vdW": -6.53, "RPBE": -5.58}, "why_null": {"vdW-DF2": "The slab doesn't keep its form in that functional, where atoms of the clean one moved by up to 1.1 Å."}}, "log10_of_the_desorption_rate_per_s": {"about": "Only an estimate, which takes the binding energy for the barrier. Its prefactor of 1e15 per second is assumed, and could be off by two or three powers of ten. Each 0.1 eV of error in the energy is about another, and r²SCAN+rVV10 mostly binds too strongly, so the true rate is probably higher. A reaction may come first.", "150 °C": {"r²SCAN+rVV10": 1}, "300 °C": {"r²SCAN+rVV10": 5}}, "in_r²SCAN+rVV10": {"geometry": {"about": "A bond here is a distance within 0.4 Å of the sum of two covalent radii, or 0.3 Å with H.", "binding": "1 of its O is bonded to 1 Ti of the surface.", "bonds_to_the_surface": {"adsorbate O (which had bonds to 1 H and 1 O) to surface Ti": {"ang": [2.14], "bond_index_ICOBI": [0.32]}}, "height_of_its_lowest_O_over_the_outermost_Si_and_Ti_ang": 2.19, "its_most_changed_bonds_free_and_adsorbed_ang": {"O–O": [[1.451, 1.491]], "O–H": [[0.966, 0.984], [0.965, 0.972]]}, "angles_free_and_adsorbed_deg": {"at its bonded O": [[100.2], [101.6]]}, "largest_move_in_the_slab_but_for_H_ang": {"Ti": 0.1}, "shortest_distance_to_its_periodic_images_ang": 10.31}, "parts_of_the_energy_eV": {"straining_the_slab": 0.04, "straining_the_adsorbate": 0.04, "joining_the_two_in_those_shapes": -1.26}, "rVV10's_term_within_the_whole_eV": -0.16, "bader_charges_e": {"net_on_the_adsorbate's_atoms": -0.13, "at_its_closest_bonds_before_and_after": {"adsorbate O (which had bonds to 1 H and 1 O)": [-0.57, -0.72], "surface Ti": [1.23, 1.34]}}, "dipole_of_the_free_adsorbate_debye": 1.75, "work_function_clean_and_covered_eV": [3.84, 3.92], "d_band_centre_of_the_clean_site_from_the_fermi_level_eV": {"Ti": 0.96}, "vibrations": {"about": "Harmonic and unscaled. The slab is fixed but for atoms bonded to the adsorbate (unless 6.5 or more times as heavy as their partner), so some modes are partly the slab's. The zero-point change is with all of it fixed. The adsorbed list has only modes with over 12% of their kinetic energy on the adsorbate. Modes against the surface are rough, and those under 100 cm⁻¹ aren't listed.", "free_per_cm": [3758, 3757, 1439, 1333, 942, 377], "adsorbed_per_cm": [3642, 3377, 1401, 1233, 553, 517, 358, 318, 243, 218, 178, 149, 113], "change_of_zero_point_energy_on_adsorption_eV": 0.01}, "other_relaxed_structures": [{"binding": "1 of its O is bonded to 1 Ti of the surface.", "closest_bonds": ["adsorbate O (which had bonds to 1 H and 1 O) to surface Ti, 2.15 Å"], "energy_from_the_same_zero_eV": -1.13}], "structure": {"about": "In Å, from the slab's nearest atom, with z along the outward normal.", "cell_ang": [[12.547, 0.0, 0.0], [-1.763, 12.492, 0.0], [0.0, 0.0, 23.0]], "adsorbate": ["O 0.29 -0.18 2.11", "O -0.92 -0.15 2.99", "H 0.65 -1.06 2.32", "H -1.61 -0.40 2.33"], "nearest_atoms_of_the_slab": ["Ti 0.00 0.00 0.00", "Si -2.79 0.44 -0.03", "Si -1.93 -1.93 -0.03", "Si 0.89 -2.74 0.00", "Si 2.69 -0.69 -0.11", "Si -0.85 2.45 -0.11", "Si 1.69 2.37 -0.12", "Ti -4.67 -1.48 -0.11", "Ti 3.60 -3.12 -0.11", "Si 0.42 -1.30 -2.16"]}}, "orbital_levels_from_the_vacuum_eV": {"about": "An empty level within 1.2 eV of the vacuum is left out.", "r²SCAN+rVV10": {"free_adsorbate": {"highest_filled": -6.84}}}, "runs_below": "They are those on the slab with its adsorbate, and any that ran out of memory. The references' had like inputs, and are left out with their warnings. The first steps were stopped after six on purpose, which the DFT code can call a failure.", "run_times": ["relaxations with a learned potential, and not DFT (100 atoms): 13 s on one shared H100.", "search for poses with the learned potential PET-MAD-S 1.6.0 and D3 (100 atoms): 1,407 s on 16 vCPUs (AMD EPYC).", "r²SCAN+rVV10 first steps from several poses in the DFT code, 4 runs (100 atoms): 431 to 2,064 s each on 8 vCPUs (AMD EPYC, Intel Xeon).", "r²SCAN+rVV10 relaxation, 6 runs (100 atoms): 162 to 1,314 s each on 8 vCPUs (AMD EPYC, Intel Xeon).", "r²SCAN+rVV10 forces at displaced structures, for vibrations, in the DFT code (100 atoms): 3,569 s on 8 vCPUs (Intel Xeon).", "run in the DFT code that needed more memory, 2 runs: 442 to 457 s each on 8 vCPUs (AMD EPYC).", "r²SCAN+rVV10 single point (100 atoms): 309 s on 16 vCPUs (AMD EPYC).", "r²SCAN+rVV10 single point, 2 runs (100 atoms): 326 to 516 s each on 8 vCPUs (AMD EPYC, Intel Xeon).", "rev-vdW-DF2 relaxation, 2 runs (100 atoms): 247 to 571 s each on 8 vCPUs (AMD EPYC).", "rev-vdW-DF2 single point, 2 runs (100 atoms): 78 to 88 s each on 8 vCPUs (AMD EPYC).", "vdW-DF2 relaxation, 2 runs (100 atoms): 727 to 740 s each on 8 vCPUs (AMD EPYC, Intel Xeon).", "vdW-DF2 single point, 2 runs (100 atoms): 110 to 364 s each on 8 vCPUs (AMD EPYC, Intel Xeon).", "optB88-vdW relaxation, 2 runs (100 atoms): 228 to 1,916 s each on 8 vCPUs (AMD EPYC, Intel Xeon).", "optB88-vdW single point, 2 runs (100 atoms): 101 to 261 s each on 8 vCPUs (AMD EPYC, Intel Xeon).", "RPBE relaxation, 2 runs (100 atoms): 125 to 558 s each on 8 vCPUs (AMD EPYC).", "RPBE single point, 2 runs (100 atoms): 80 to 275 s each on 8 vCPUs (AMD EPYC, Intel Xeon)."]}